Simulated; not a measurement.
{"formula": "Ca2MgWN4", "space_group": "Pmn2_1", "property": "Raman spectrum", "method": {"name": "harmonic modes at Γ, from force constants, Born charges and Raman tensors by perturbation theory in r²SCAN, with Placzek's formula for a powder's areas at 532 nm and 300 K, off resonance", "program": "The DFT code, with our own scripts for the modes, their symmetries and their areas", "known_error": "In our tests on 40 insulators, half of 110 measured Raman lines were met within 1.4%, and nine in ten within 7%; the line of largest area was the one that is measured strongest in 8 of 10 crystals (whose spectra we took from memory), and no efficiency was set against a measured one."}, "notes": ["Strongest means of largest area. Widths aren't calculated, and a narrow line may stand taller.", "Only a few kinds of bond are examined in naming a mode's motion, so it may also stretch others.", "Stability away from Γ wasn't calculated.", "The values leave out spin–orbit coupling.", "The remaining notes are on the crystal's structure and ground state.", "The gap in r²SCAN is typically 20 to 30% too narrow, by our tests."], "caution": "Some of these results are doubtful; see the notes after them.", "structure": {"cell": {"a": 7.071, "b": 6.418, "c": 5.427}, "sites": [["Ca", "4b", 0.2471, 0.1762, 0], ["Mg", "2a", 0, 0.3476, 0.4828], ["W", "2a", 0, 0.6616, 0.9754], ["N", "2a", 0, 0.3936, 0.104], ["N", "2a", 0, 0.6379, 0.6376], ["N", "4b", 0.2273, 0.8069, 0.0517]], "relaxed_in": "r²SCAN", "starting_structure": "a calculated one from the Alexandria database"}, "values": {"lines_allowed_by_symmetry": 45, "strongest_line_cm-1": 905, "strongest_line_percent_of_area": 16, "strongest_line_efficiency_1e-9_per_cm_per_sr": 110, "total_efficiency_1e-9_per_cm_per_sr": 690, "lines": [{"frequency_cm-1": 102, "symmetry": "A2", "area_percent_of_strongest": 23, "kinetic_energy_and_motion": "W 57%, Ca 22%, N 16%"}, {"frequency_cm-1": 120, "symmetry": "A1", "area_percent_of_strongest": 5, "kinetic_energy_and_motion": "W 74%"}, {"frequency_cm-1": 130, "symmetry": "B2", "area_percent_of_strongest": "<1", "kinetic_energy_and_motion": "W 81%"}, {"frequency_cm-1": 140, "symmetry": "A2", "area_percent_of_strongest": "<1", "kinetic_energy_and_motion": "Ca 69%, W 16%, N 15%"}, {"frequency_cm-1": 170, "symmetry": "B1", "area_percent_of_strongest": 4, "kinetic_energy_and_motion": "Ca 84%"}, {"frequency_cm-1": 178, "symmetry": "A2", "area_percent_of_strongest": "<1", "kinetic_energy_and_motion": "Ca 86%"}, {"frequency_cm-1": 181, "symmetry": "A1", "area_percent_of_strongest": 4, "kinetic_energy_and_motion": "Ca 45%, Mg 27%, N 22%"}, {"frequency_cm-1": 204, "symmetry": "B2", "area_percent_of_strongest": 3, "kinetic_energy_and_motion": "Ca 72%, Mg 19%"}, {"frequency_cm-1": 205, "symmetry": "B1", "area_percent_of_strongest": 13, "kinetic_energy_and_motion": "Ca 71%, W 21%"}, {"frequency_cm-1": 206, "symmetry": "A1", "area_percent_of_strongest": 21, "kinetic_energy_and_motion": "Ca 68%, W 22%"}, {"frequency_cm-1": 209, "symmetry": "A2", "area_percent_of_strongest": "<1", "kinetic_energy_and_motion": "Ca 48%, Mg 36%"}, {"frequency_cm-1": 218, "symmetry": "B1", "area_percent_of_strongest": 4, "kinetic_energy_and_motion": "Ca 81%"}, {"frequency_cm-1": 243, "symmetry": "B2", "area_percent_of_strongest": "<1", "kinetic_energy_and_motion": "Ca 58%, W 18%, N 17%"}, {"frequency_cm-1": 261, "symmetry": "B2", "area_percent_of_strongest": "<1", "kinetic_energy_and_motion": "Ca 39%, Mg 23%, N 21%"}, {"frequency_cm-1": 263, "symmetry": "B1", "area_percent_of_strongest": 1, "kinetic_energy_and_motion": "Mg 83%"}, {"frequency_cm-1": 270, "symmetry": "A2", "area_percent_of_strongest": 15, "kinetic_energy_and_motion": "Ca 46%, Mg 41%"}, {"frequency_cm-1": 278, "symmetry": "A1", "area_percent_of_strongest": 12, "kinetic_energy_and_motion": "Ca 64%, Mg 18%"}, {"frequency_cm-1": 300, "symmetry": "B2", "area_percent_of_strongest": 4, "kinetic_energy_and_motion": "Ca 52%, Mg 35%"}, {"frequency_cm-1": 308, "symmetry": "A1", "area_percent_of_strongest": 51, "kinetic_energy_and_motion": "Mg 58%, Ca 32%"}, {"frequency_cm-1": 324, "symmetry": "A2", "area_percent_of_strongest": 3, "kinetic_energy_and_motion": "N 83%"}, {"frequency_cm-1": 334, "symmetry": "A1", "area_percent_of_strongest": 61, "kinetic_energy_and_motion": "Mg 46%, Ca 43%"}, {"frequency_cm-1": 335, "symmetry": "B2", "area_percent_of_strongest": 16, "kinetic_energy_and_motion": "Mg 59%, Ca 28%"}, {"frequency_cm-1": 345, "symmetry": "B1", "area_percent_of_strongest": 18, "kinetic_energy_and_motion": "N 91%"}, {"frequency_cm-1": 369, "symmetry": "A1", "area_percent_of_strongest": 9, "kinetic_energy_and_motion": "N 81%"}, {"frequency_cm-1": 371, "symmetry": "A2", "area_percent_of_strongest": 6, "kinetic_energy_and_motion": "N 87%"}, {"frequency_cm-1": 382, "symmetry": "B1", "area_percent_of_strongest": 16, "kinetic_energy_and_motion": "N 89%"}, {"frequency_cm-1": 388, "symmetry": "B2", "area_percent_of_strongest": "<1", "kinetic_energy_and_motion": "N 58%, Mg 29%"}, {"frequency_cm-1": 424, "symmetry": "A1", "area_percent_of_strongest": 20, "kinetic_energy_and_motion": "N 82%"}, {"frequency_cm-1": 452, "symmetry": "B2", "area_percent_of_strongest": 3, "kinetic_energy_and_motion": "N 90%"}, {"frequency_cm-1": 461, "symmetry": "B2", "area_percent_of_strongest": "<1", "kinetic_energy_and_motion": "N 85%"}, {"frequency_cm-1": 464, "symmetry": "A2", "area_percent_of_strongest": 78, "kinetic_energy_and_motion": "N 89%"}, {"frequency_cm-1": 468, "symmetry": "B1", "area_percent_of_strongest": 4, "kinetic_energy_and_motion": "N 88%"}, {"frequency_cm-1": 476, "symmetry": "A1", "area_percent_of_strongest": 7, "kinetic_energy_and_motion": "N 92%"}, {"frequency_cm-1": 500, "symmetry": "B1", "area_percent_of_strongest": 70, "kinetic_energy_and_motion": "N 93%"}, {"frequency_cm-1": 511, "symmetry": "A2", "area_percent_of_strongest": "<1", "kinetic_energy_and_motion": "N 94%"}, {"frequency_cm-1": 537, "symmetry": "A1", "area_percent_of_strongest": 19, "kinetic_energy_and_motion": "N 83%"}, {"frequency_cm-1": 546, "symmetry": "B2", "area_percent_of_strongest": 8, "kinetic_energy_and_motion": "N 86%"}, {"frequency_cm-1": 652, "symmetry": "B1", "area_percent_of_strongest": "<1", "kinetic_energy_and_motion": "N 90%; stretches W–N"}, {"frequency_cm-1": 702, "symmetry": "A2", "area_percent_of_strongest": 6, "kinetic_energy_and_motion": "N 90%; stretches W–N"}, {"frequency_cm-1": 709, "symmetry": "A1", "area_percent_of_strongest": 6, "kinetic_energy_and_motion": "N 91%; stretches W–N"}, {"frequency_cm-1": 752, "symmetry": "B2", "area_percent_of_strongest": 3, "kinetic_energy_and_motion": "N 92%; stretches W–N"}, {"frequency_cm-1": 761, "symmetry": "A1", "area_percent_of_strongest": 10, "kinetic_energy_and_motion": "N 93%; stretches W–N"}, {"frequency_cm-1": 784, "symmetry": "B2", "area_percent_of_strongest": 1, "kinetic_energy_and_motion": "N 93%; stretches W–N"}, {"frequency_cm-1": 905, "symmetry": "A1", "area_percent_of_strongest": 100, "kinetic_energy_and_motion": "N 99%; stretches W–N"}, {"frequency_cm-1": 913, "symmetry": "B2", "area_percent_of_strongest": 9, "kinetic_energy_and_motion": "N 98%; stretches W–N"}], "optical_modes_by_where_symmetry_allows_them": {"Raman": "10A2", "Raman and infrared": "13A1 + 9B1 + 13B2"}, "mean_electronic_permittivity": 4.68}, "ground_state": {"method": "r²SCAN", "program": "dft", "energy_above_hull_meV_per_atom": 35, "magnetic_order": "none"}, "notes_on_the_results": {"notes": ["The line at 464 cm⁻¹ is 78% as strong as the strongest, so the calculation's error could make them change places.", "In the vibration at 905 cm⁻¹, with the largest move of an atom taken as 0.1 Å, the first-order changes of length include +0.06 to +0.10 Å for W–N (1.84 to 1.90 Å long, and changing most at 1.84), −0.06 to −0.03 Å for Mg–N (2.04 to 2.20 Å long, and changing most at 2.04) and −0.04 to −0.02 Å for Ca–N (2.28 to 2.44 Å long, and changing most at 2.31).", "For the three strongest lines, the sites with at least 15% of the kinetic energy are: N2 (36%), N1 (34%) and N3 (30%) in the A1 line at 905 cm⁻¹; N1 (52%) and N2 (22%) in the A2 line at 464 cm⁻¹; N2 (81%) in the B1 line at 500 cm⁻¹. An element's sites are numbered in the structure's order.", "Polar modes are given at their transverse frequencies, with only the Raman area that is scattered within about 15 cm⁻¹ of those. Their longitudinal and oblique waves scatter at other frequencies, up to 926 cm⁻¹, and are left out of the lines, the total and the shares."]}, "run_times": {"this_property": ["r²SCAN DFPT Γ-point phonons, permittivity and Born charges with their ground state (16 atoms, 48 k-points, further k-points of its own for the field's response): 67 s on 16 vCPUs (Intel Xeon).", "r²SCAN DFPT Raman tensors and χ⁽²⁾ with their ground state (16 atoms, 3×3×3 k-mesh, 48-point k-mesh for the density and further k-points of its own for the field's response): 81 s on 16 vCPUs (AMD EPYC).", "Together these used 39 vCPU-minutes."]}}